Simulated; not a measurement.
{"formula": "MgGeSiO5", "space_group": "C2/c", "property": "elastic stiffness", "method": {"name": "r²SCAN, from the stresses under small strains with the atoms relaxed, at 0 K", "program": "dft", "known_error": "In our tests of r²SCAN on semiconductors and insulators without moments, the bulk modulus was typically 6% from the measured one (167 crystals), and the shear modulus 4%, mostly too high (57)."}, "notes": ["The remaining notes are on the crystal's structure and ground state.", "The gap in r²SCAN is typically 20 to 30% too narrow, by our tests."], "caution": "Some of these results are doubtful; see the notes after them.", "structure": {"cell": {"a": 6.993, "b": 8.044, "c": 6.833, "beta": 117.78}, "sites": [["Mg", "4e", 0, 0.3115, 0.25], ["Ge", "4a", 0, 0, 0], ["Si", "4e", 0, 0.65, 0.25], ["O", "4e", 0, 0.0703, 0.25], ["O", "8f", 0.0257, 0.2366, 0.5658], ["O", "8f", 0.1942, 0.4872, 0.8606]], "relaxed_in": "r²SCAN", "starting_structure": "a calculated one from the Alexandria database"}, "values": {"bulk_modulus_GPa": null, "shear_modulus_GPa": null, "young_modulus_GPa": null, "poisson_ratio": null, "elastically_stable": null, "elastic_constants_GPa": null, "density_g_per_cm3": 4.0}, "ground_state": {"method": "r²SCAN", "program": "dft", "energy_above_hull_meV_per_atom": 47, "magnetic_order": "none"}, "notes_on_the_results": {"notes": ["A strain of about 1% moves atoms by up to 0.40 Å, and that cell ends about 11 meV per atom below the relaxed crystal. So the crystal is unstable, or only a small barrier keeps it from a lower structure, and there are no reliable elastic constants. Atoms of the site O2, counting that element's sites in the structure's order, move furthest, one of them roughly along [201], under the strain ε₂ = −1%, ε₄ = +1.5% (x along a and y in the plane of a and b).", "A linear fit to the stresses all the same gives, in GPa, C₁₁ = 238, C₁₂ = 110, C₁₃ = 134, C₂₂ = 300, C₂₃ = 117, C₃₃ = 318, C₄₄ = 45.9, C₅₅ = 114, C₆₆ = 149, C₁₅ = 28.2, C₂₅ = −13.3, C₃₅ = −37.8, C₄₆ = −1.4 (atoms relaxed under strains of about 1%, x along a and y in the plane of a and b). Hill's mean of those gives a bulk modulus of 174 GPa and a shear modulus of 85.1 GPa. These numbers may be far off, and don't count as results.", "That fit includes the lower structure's stress, so its numbers aren't this crystal's."]}, "run_times": {"this_property": ["r²SCAN relaxation in a fixed cell for the elastic constants, 8 runs (16 atoms, 120 k-points): from 7 s (5 steps) to 44 s (9 steps) on 16 vCPUs, summing to 2.2 min."]}}